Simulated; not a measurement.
{"material": "HfO2 with Te on 12.5% of the cation sites, stress-free", "series": ["HfO2 with 4 X on cation sites, in a cell of 32 formula units, stress-free: the element X changes", "Fluorite oxides with 4 Te on cation sites, in a cell of 32 formula units, stress-free: the host changes", "HfO2 with n Te on cation sites, in a cell of 32 formula units, stress-free: the number n changes"], "method": "Plane-wave PAW DFT in our DFT code, with static nuclei, in a neutral periodic cell of 32 formula units, Hf28Te4O64. Structures were searched with the learned potential PET-MAD, which also proposed the steps, and relaxed on r²SCAN+rVV10's forces at the k-point (¼, ¼, ¼). Values in r²SCAN, PBEsol and LDA are each relaxed again in that functional, on its own lattice, and HSE06's are single points on the r²SCAN+rVV10 structures. Energies, gaps and charges are taken on four k-points that include Γ, after a search for lower electronic states, which also tries spin in the main method, and in the others if the gap is narrow. A gap is between the last filled and the first empty level there, a defect's included. The smooth cutoff is centred at 570 eV, or 510 eV in HSE06. The cell's edges are free and its angles held. The polar phase's long axis is a, its polar and spacer layers alternate along b, and its polar axis is c. Space groups are those of the pure oxides. The starting state was tested for a plateau by relaxing its atoms further, towards 0.001 eV/Å, and then its cell if they moved, and any fall of over 0.5 meV per formula unit was kept. The reversed states and any minimum on a route weren't tested so. The cations are in one fixed quasi-random arrangement. Coordinations are Hoppe's effective ones, with their weighted bond lengths. The dopants' and vacancies' sites aren't searched again in the reversed state, so it can differ in energy. Uniform reversal is a climbing elastic band on which the rows of anions along c are held in step, as is the ions' net shift along a and b. The atoms are otherwise free. A barrier is its top over the starting state. That top wasn't tested for a second unstable direction, so a lower way may lie beside it. The polarisation is half the charge that a reversal moves along c, by Berry phases. Those phases, and the images' and the reversed state's energies, are at (¼, ¼, ¼). The steepest slope is the field along c at which the band's own path would run downhill throughout. Nothing is relaxed in a field, so it only estimates the intrinsic coercive field. Real films switch by nuclei and moving walls, at lower fields. The free path holds no atoms, and its barrier depends on the cell's size. It was searched with PET-MAD, on which its way between the saddles rests. The other methods have only the saddle that is highest in the main one.", "known_errors": ["The checks against measurements give mean differences, for r²SCAN+rVV10 unless another method is named. Our marks were set beforehand. A value's is in brackets, and changes between compositions or stresses have to be within 50% of their size, with 80% going the right way.", "The polarisation by the tetragonal route, against spontaneous ones inferred from Y-doped HfO2 films: 12% off on 3 values (mark 20%). This met our marks.", "That polarisation, against √3 times the remanent one of (111) HfO2 films with Ce, Y or Zr: 2.1 times as large on 5 values (mark 20%); the changes are 46% off; 2 of 2 go the right way. This missed our marks. A remanent value counts only the part of a film that is polar and switches.", "The steepest slope of a uniform reversal's energy against its polarisation, on the route where it's least, against the coercive fields along c of (111) HfO2 films with Ce, Y or Zr: 7.7 times as large on 5 values (mark 50%). This missed our marks. Films switch by nuclei and moving walls.", "Barriers have no measured values. Other dopants weren't checked, nor the effects of vacancies or strain.", "VASP's r²SCAN+rVV10 differs by 4% on 22 barriers (of 74 meV per formula unit on average).", "In undoped crystals, on 24 barriers (of 106 meV per formula unit on average), the differences from the RPA are 5% for r²SCAN+rVV10, 7% for r²SCAN, 5% for PBEsol, 9% for LDA and 12% for HSE06.", "The free path is searched twice, the second time harder, and the lower sound one is kept. ", "Our DFT code warns that the Berry phases' mesh is coarse, but 2×2×4 k-points changed 15 polarisations by 0.3% at most.", "Another quasi-random arrangement of the dopants changed 48 uniform barriers by 11% on average, and 37 meV per formula unit at most."], "starting_state": {"r²SCAN+rVV10": {"a_b_c_A": [5.289, 5.051, 5.058], "volume_per_cation_site_A3": 33.78, "by_element": {"Te": {"coordination": 4.7, "bond_A": 2.071, "bader_charge_e": 2.48}, "Hf": {"coordination": 6.8, "bond_A": 2.135, "bader_charge_e": 2.73}, "O": {"coordination": 3.3, "bond_A": 2.128, "bader_charge_e": -1.35}}, "mean_anion_shifts_from_fluorite_A": {"tetragonal_along_a": 0.359, "polar_along_c": 0.265, "antipolar_along_c": 0.313}}, "gap_eV": {"r²SCAN+rVV10": 3.69, "HSE06": 4.56}}, "uniform_reversal": {"by the tetragonal structure": {"motion": "The threefold oxygens go back through their fluorite sites, and the same layers end polar.", "barrier_meV_per_formula_unit": {"r²SCAN+rVV10": 116.6, "r²SCAN": 108.9, "PBEsol": 105.8, "LDA": 110.0, "HSE06": 101.6}, "polarisation_uC_per_cm2": {"r²SCAN+rVV10": 43.6, "r²SCAN": 41.8, "PBEsol": 44.9, "LDA": 47.2}, "steepest_slope_as_a_field_there_and_back_MV_per_cm": {"r²SCAN+rVV10": [34.8, 23.3], "r²SCAN": [31.6, 21.2], "PBEsol": [32.2, 20.6], "LDA": [35.8, 25.2]}, "reversed_state's_energy_meV_per_formula_unit": {"r²SCAN+rVV10": 1.1, "PBEsol": 1.5, "LDA": 1.2}, "r²SCAN+rVV10": {"tetragonal_minimum": "a distorted one, in which only 14% of the Hf and Zr that could have eight bonds keep them", "anions'_mean_travel_against_the_cations_A": 0.528, "effective_charge_of_an_anion_over_that_travel_e": -1.74, "images": {"charge_switched_uC_per_cm2": [0.0, 4.1, 16.0, 21.7, 27.2, 34.2, 38.4, 43.1, 46.6, 51.9, 57.2, 65.7, 73.2, 80.2, 87.2], "energy_meV_per_formula_unit": [0.0, 14.1, 52.2, 90.8, 111.1, 116.6, 108.7, 97.2, 81.9, 74.0, 86.1, 92.2, 83.1, 55.2, 21.6, 1.1], "largest_force_left_eV_per_A": 0.06}}, "top": {"r²SCAN+rVV10": {"a_b_c_A": [5.278, 5.111, 5.101], "volume_per_cation_site_A3": 34.4, "by_element": {"Te": {"coordination": 4.5, "bond_A": 2.051, "bader_charge_e": 2.49}, "Hf": {"coordination": 6.3, "bond_A": 2.12, "bader_charge_e": 2.73}, "O": {"coordination": 3.1, "bond_A": 2.115, "bader_charge_e": -1.35}}, "mean_anion_shifts_from_fluorite_A": {"tetragonal_along_a": 0.316, "polar_along_c": 0.102, "antipolar_along_c": 0.116}}, "gap_eV": {"r²SCAN+rVV10": 3.59, "HSE06": 4.45}}}, "with the layers changing roles": {"motion": "The spacer layers turn polar as the polar ones turn into spacers. Halfway is the Pbcn structure, or the tetragonal one where the antipolar shift vanishes.", "barrier_meV_per_formula_unit": {"r²SCAN+rVV10": 102.0, "r²SCAN": 66.8, "PBEsol": 89.7, "HSE06": 52.4}, "HSE06_along_the_band": {"about": "The r²SCAN+rVV10 top is image 4, where the start is 0. HSE06 was run on each inner image whose r²SCAN+rVV10 energy over the start is positive and exceeds 80% of HSE06's at that top, and its highest counts as its top. Its own path wasn't relaxed.", "energy_by_image_meV_per_formula_unit": {"2": 49.4, "3": 50.3, "4": 39.5, "5": 36.1, "6": 32.4, "7": 37.0, "8": 47.5, "9": 52.4, "10": 38.9}}, "polarisation_uC_per_cm2": {"r²SCAN+rVV10": 43.8, "r²SCAN": 42.0, "PBEsol": 45.0, "LDA": 47.4}, "steepest_slope_as_a_field_there_and_back_MV_per_cm": {"r²SCAN+rVV10": [17.9, 16.0], "r²SCAN": [14.9, 13.4], "LDA": [23.5, 20.2]}, "reversed_state's_energy_meV_per_formula_unit": {"r²SCAN+rVV10": 7.7, "r²SCAN": 6.4, "PBEsol": 5.7, "LDA": 6.6}, "no_field": "In PBEsol the band takes another way, or is too irregular for one.", "antipolar_shift_near_halfway_A": {"r²SCAN+rVV10": 0.39, "r²SCAN": 0.41, "PBEsol": 0.4, "LDA": 0.39}, "r²SCAN+rVV10": {"anions'_mean_travel_against_the_cations_A": 0.527, "effective_charge_of_an_anion_over_that_travel_e": -1.75, "images": {"charge_switched_uC_per_cm2": [0.0, 11.8, 26.3, 38.8, 46.3, 45.1, 43.5, 43.2, 46.9, 55.5, 67.5, 79.0, 87.6], "energy_meV_per_formula_unit": [0.0, 29.4, 78.3, 97.9, 101.9, 100.4, 97.7, 98.6, 101.2, 91.2, 63.1, 26.2, 7.7], "largest_force_left_eV_per_A": 0.07}}, "top": {"r²SCAN+rVV10": {"a_b_c_A": [5.694, 4.965, 5.221], "volume_per_cation_site_A3": 36.9, "by_element": {"Te": {"coordination": 5.6, "bond_A": 2.131, "bader_charge_e": 2.49}, "Hf": {"coordination": 5.8, "bond_A": 2.084, "bader_charge_e": 2.74}, "O": {"coordination": 2.9, "bond_A": 2.09, "bader_charge_e": -1.35}}, "mean_anion_shifts_from_fluorite_A": {"tetragonal_along_a": 0.573, "polar_along_c": 0.001, "antipolar_along_c": 0.392}}, "gap_eV": {"r²SCAN+rVV10": 3.63, "HSE06": 4.45}}}, "across the cation planes": {"motion": "The threefold oxygens go on through a plane of cations, by the Pbcm structure. That moves charge the opposite way to the other two routes.", "barrier_meV_per_formula_unit": {"r²SCAN+rVV10": 182.5, "r²SCAN": 187.2, "PBEsol": 176.1, "LDA": 178.5, "HSE06": 198.5}, "polarisation_uC_per_cm2": {"r²SCAN+rVV10": 76.0, "r²SCAN": 77.0, "PBEsol": 75.0, "LDA": 74.8}, "steepest_slope_as_a_field_there_and_back_MV_per_cm": {"r²SCAN+rVV10": [19.5, 20.4], "r²SCAN": [19.6, 20.6], "PBEsol": [19.5, 19.9], "LDA": [20.4, 20.5]}, "reversed_state's_energy_meV_per_formula_unit": {"r²SCAN+rVV10": -1.1, "PBEsol": -0.6, "LDA": -0.5}, "r²SCAN+rVV10": {"anions'_mean_travel_against_the_cations_A": 0.736, "effective_charge_of_an_anion_over_that_travel_e": -2.18, "images": {"charge_switched_uC_per_cm2": [0.0, 7.7, 19.9, 36.0, 56.0, 76.8, 96.5, 116.1, 132.3, 144.5, 152.0], "energy_meV_per_formula_unit": [0.0, 13.3, 58.4, 120.5, 169.0, 182.6, 168.3, 119.4, 54.5, 10.4, -1.1], "largest_force_left_eV_per_A": 0.08}}, "top": {"r²SCAN+rVV10": {"a_b_c_A": [5.308, 4.975, 5.079], "volume_per_cation_site_A3": 33.52, "by_element": {"Te": {"coordination": 4.5, "bond_A": 2.069, "bader_charge_e": 2.47}, "Hf": {"coordination": 6.2, "bond_A": 2.115, "bader_charge_e": 2.71}, "O": {"coordination": 3.0, "bond_A": 2.103, "bader_charge_e": -1.34}}, "mean_anion_shifts_from_fluorite_A": {"tetragonal_along_a": 0.367, "polar_along_c": 0.655, "antipolar_along_c": 0.671}}, "gap_eV": {"r²SCAN+rVV10": 3.67, "HSE06": 4.5}}}}, "easiest_uniform_route": {"r²SCAN+rVV10": "with the layers changing roles", "r²SCAN": "with the layers changing roles", "PBEsol": "with the layers changing roles", "LDA": "by the tetragonal structure", "HSE06": "with the layers changing roles"}, "lowest_free_path_found": {"search": "PET-MAD relaxed 14 paths, towards 3 reversed states. The one that was kept, by its r²SCAN+rVV10 top, began as the route across the cation planes, taken by single rows of oxygen. It has 7 high summits in PET-MAD, of which r²SCAN+rVV10 refined 2.", "barrier_meV_per_formula_unit": {"r²SCAN+rVV10": 62.7, "r²SCAN": 60.8, "PBEsol": 57.2, "LDA": 61.0}, "r²SCAN+rVV10": {"barrier_eV_per_cell": 2.01, "barrier_over_the_lowest_uniform_one": 0.61, "rows_of_oxygen_at_the_top": {"under a fifth of the way": 5, "on their way": 3, "over four fifths of the way": 0}}, "top": {"r²SCAN+rVV10": {"a_b_c_A": [5.276, 5.049, 5.093], "volume_per_cation_site_A3": 33.92, "by_element": {"Te": {"coordination": 4.5, "bond_A": 2.059, "bader_charge_e": 2.48}, "Hf": {"coordination": 6.6, "bond_A": 2.13, "bader_charge_e": 2.73}, "O": {"coordination": 3.2, "bond_A": 2.121, "bader_charge_e": -1.35}}, "mean_anion_shifts_from_fluorite_A": {"tetragonal_along_a": 0.339, "polar_along_c": 0.416, "antipolar_along_c": 0.435}}, "gap_eV": {"r²SCAN+rVV10": 3.46, "HSE06": 4.32}}}, "changes": {"from": "HfO2, stress-free", "the barrier to uniform reversal by the tetragonal structure, in meV per formula unit": {"r²SCAN+rVV10": 31.0, "r²SCAN": 24.3, "PBEsol": 26.0, "LDA": 31.1, "HSE06": 21.4, "methods_agree_on_the_sign": "yes"}, "the barrier to uniform reversal with the layers changing roles, in meV per formula unit": {"PBEsol": -0.6, "HSE06": 0.4, "methods_agree_on_the_sign": "too close to tell"}, "the barrier to uniform reversal across the cation planes, in meV per formula unit": {"r²SCAN+rVV10": 14.8, "r²SCAN": 5.2, "PBEsol": 5.6, "LDA": 12.3, "HSE06": -1.6, "methods_agree_on_the_sign": "too close to tell"}, "the barrier on the lowest free path found, in meV per formula unit": {"methods_agree_on_the_sign": "too close to tell"}, "the polarisation that reverses by the tetragonal structure, in μC/cm²": {"r²SCAN+rVV10": -10.3, "r²SCAN": -10.4, "LDA": -9.7, "methods_agree_on_the_sign": "yes"}, "the polarisation that reverses across the cation planes, in μC/cm²": {"r²SCAN+rVV10": 7.8, "r²SCAN": 7.7, "PBEsol": 7.3, "LDA": 7.4, "methods_agree_on_the_sign": "yes"}}, "r²SCAN+rVV10_structure_at_the_top_with_the_layers_changing_roles": {"cell_A": [[11.389, 0.0, 0.0], [0.0, 9.93, 0.0], [0.0, 0.0, 10.441]], "fractional_positions": {"Te": "0.0396 0.0049 0.0198; 0.2087 0.5033 0.2684; 0.5360 0.4927 0.5139; 0.4582 0.7413 0.7663", "Hf": "0.0338 0.0023 0.5182; 0.9649 0.2530 0.2689; 0.9658 0.2520 0.7674; 0.0336 0.5031 0.0110; 0.0260 0.5004 0.5208; 0.9619 0.7531 0.2684; 0.9695 0.7504 0.7646; 0.2172 0.0035 0.2717; 0.2190 0.0057 0.7662; 0.2846 0.2547 0.0137; 0.2849 0.2492 0.5207; 0.2176 0.5051 0.7558; 0.2849 0.7539 0.0216; 0.2797 0.7501 0.5162; 0.5360 0.9986 0.0177; 0.5359 0.0021 0.5199; 0.4679 0.2448 0.2623; 0.4682 0.2464 0.7709; 0.5354 0.4964 0.0230; 0.4659 0.7539 0.2670; 0.7165 0.0019 0.2687; 0.7171 0.9999 0.7686; 0.7836 0.2494 0.0171; 0.7841 0.2504 0.5181; 0.7213 0.5052 0.2637; 0.7171 0.5011 0.7698; 0.7878 0.7496 0.0151; 0.7822 0.7538 0.5220", "O": "0.1740 0.1151 0.1071; 0.0733 0.1172 0.3569; 0.1775 0.1135 0.6052; 0.0854 0.1292 0.8522; 0.0733 0.3885 0.1749; 0.1716 0.3855 0.4418; 0.0710 0.3928 0.6805; 0.1828 0.3971 0.9266; 0.1742 0.6190 0.1047; 0.0725 0.6107 0.3533; 0.1601 0.6245 0.6041; 0.0767 0.6161 0.8544; 0.0739 0.8888 0.1820; 0.1747 0.8911 0.4284; 0.0732 0.8934 0.6818; 0.1795 0.8925 0.9294; 0.4266 0.1307 0.1048; 0.3248 0.1358 0.3583; 0.4265 0.1357 0.6096; 0.3297 0.1335 0.8580; 0.3296 0.3511 0.1764; 0.4302 0.3528 0.4349; 0.3195 0.3542 0.6891; 0.4297 0.3592 0.9341; 0.4281 0.6424 0.0950; 0.3180 0.6555 0.3453; 0.3897 0.6158 0.6104; 0.3207 0.6468 0.8491; 0.3228 0.8702 0.1767; 0.4309 0.8594 0.4356; 0.3224 0.8653 0.6776; 0.4276 0.8616 0.9281; 0.6765 0.1147 0.1074; 0.5765 0.1151 0.3580; 0.6785 0.1219 0.6098; 0.5773 0.1152 0.8604; 0.5774 0.3835 0.1828; 0.6750 0.3924 0.4303; 0.5713 0.3850 0.6728; 0.6758 0.3815 0.9256; 0.6827 0.6065 0.0979; 0.5795 0.6199 0.3327; 0.6763 0.6189 0.6119; 0.5702 0.6008 0.8585; 0.5732 0.8913 0.1828; 0.6800 0.8918 0.4320; 0.5820 0.9015 0.6777; 0.6798 0.8880 0.9332; 0.9240 0.1439 0.1108; 0.8235 0.1401 0.3549; 0.9283 0.1432 0.6013; 0.8283 0.1385 0.8548; 0.8243 0.3659 0.1750; 0.9205 0.3703 0.4239; 0.8236 0.3672 0.6757; 0.9275 0.3657 0.9269; 0.9283 0.6356 0.1093; 0.8247 0.6398 0.3596; 0.9204 0.6366 0.6071; 0.8250 0.6316 0.8560; 0.8229 0.8619 0.1821; 0.9283 0.8637 0.4333; 0.8266 0.8661 0.6814; 0.9266 0.8486 0.9270"}}, "run_times": ["tighter r²SCAN+rVV10 relaxations of the phases in our DFT code, 15 runs (96 atoms): 92 to 194 s each on 8 vCPUs (AMD EPYC, Intel Xeon).", "one route's r²SCAN+rVV10 relaxations and elastic bands in our DFT code, with starts and steps from PET-MAD, 4 runs (96 atoms): 1,107 to 3,999 s each on 8 vCPUs (AMD EPYC).", "a search for paths with PET-MAD, and its r²SCAN+rVV10 saddles in our DFT code, 2 runs (96 atoms): 1,729 to 3,008 s each on 16 vCPUs (AMD EPYC).", "r²SCAN+rVV10 single points in our DFT code, with a search for lower electronic states and Bader charges (96 atoms): 1,213 s on 16 vCPUs (AMD EPYC).", "the phases, bands and saddle relaxed again in r²SCAN, in our DFT code, with steps from PET-MAD (96 atoms): 3,156 s on 8 vCPUs (AMD EPYC).", "tighter r²SCAN relaxations of the phases in our DFT code (96 atoms): 437 s on 8 vCPUs (Intel Xeon).", "r²SCAN single points in our DFT code, with a search for lower electronic states (96 atoms): 452 s on 16 vCPUs (AMD EPYC).", "the phases, bands and saddle relaxed again in PBEsol, in our DFT code, with steps from PET-MAD (96 atoms): 2,707 s on 8 vCPUs (AMD EPYC).", "tighter PBEsol relaxations of the phases in our DFT code (96 atoms): 203 s on 8 vCPUs (AMD EPYC).", "PBEsol single points in our DFT code, with a search for lower electronic states (96 atoms): 151 s on 16 vCPUs (AMD EPYC).", "the phases, bands and saddle relaxed again in LDA, in our DFT code, with steps from PET-MAD (96 atoms): 2,768 s on 8 vCPUs (AMD EPYC).", "tighter LDA relaxations of the phases in our DFT code (96 atoms): 162 s on 8 vCPUs (AMD EPYC).", "LDA single points in our DFT code, with a search for lower electronic states (96 atoms): 123 s on 16 vCPUs (AMD EPYC).", "HSE06 single points in our DFT code, with a search for lower electronic states (96 atoms): 88 s on one H200.", "r²SCAN+rVV10 single points in our DFT code, with a search for lower electronic states and Berry phases (96 atoms): 2,202 s on 16 vCPUs (AMD EPYC).", "r²SCAN single points in our DFT code, with a search for lower electronic states and Berry phases (96 atoms): 1,694 s on 16 vCPUs (AMD EPYC).", "PBEsol single points in our DFT code, with a search for lower electronic states and Berry phases (96 atoms): 495 s on 16 vCPUs (AMD EPYC).", "LDA single points in our DFT code, with a search for lower electronic states and Berry phases (96 atoms): 683 s on 16 vCPUs (Intel Xeon).", "r²SCAN+rVV10 single points in our DFT code, with a search for lower electronic states, 2 runs (96 atoms): 217 to 227 s each on 16 vCPUs (AMD EPYC).", "HSE06 single points in our DFT code, with a search for lower electronic states (96 atoms): 80 s on one H100."]}